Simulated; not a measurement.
{"fragment": "HfNF3", "formula": "HfNF3", "face": "HfN(100)", "about": "Part of a network of reactions for the thermal atomic layer deposition of HfN on itself. The slab was cut from the crystal at rev-vdW-DF2's lattice (a = 4.529 Å), and is 6.9 Å thick, with its lowest 50% of atoms held and Hf and N outermost. In rev-vdW-DF2 it had the lowest surface energy of 6 endings with the film's own formula, of 6 low-index faces that aren't polar, each in its smallest cell. In rev-vdW-DF2's tests of this slab with Cl, CO and an adatom, a finer k-mesh than the energies' moved an energy of adsorption by up to 0.02 eV (1.1%), a wider cell (where the site was the same) by 0.01 eV (0.6%), and more held layers by 0.07 eV (3.0%), where the percentages are of those energies' mean size. Its low work function can bring the program's warning of density in the vacuum, but 7.5 Å more vacuum moved the energies of NH₃, NH₂ and Br by at most 0.001 eV (0.1% of their binding). Vibrations are taken on a rigid slab, so by the reduced mass the stretch of a bond to one of its N, other than H's, can be a quarter or more too low.", "method": "Plane-wave PAW DFT. rev-vdW-DF2 made the structures and vibrations, from starts that learned potentials proposed, and r²SCAN+rVV10, optB88-vdW and RPBE are single points on those structures. optB88-vdW is close kin to rev-vdW-DF2, so their agreement shows little, and RPBE has no dispersion, so it binds large fragments too weakly. A star marks what is adsorbed. Each fragment is alone in its cell on a clean face, where a film that grows is crowded and rough. Energies are electronic, with no zero-point energy unless they say so. The slab is Hf40N40, with its lowest 40 atoms held, in a cell of 1.03 nm² by 25 Å, with a dipole correction. Its k-mesh is 2×2 shifted for structures and 3×3 for energies, which are extrapolated from a Gaussian smearing of 0.2 eV. Each energy had a search for lower electronic states. rev-vdW-DF2's also tested for a magnet, and the other methods have spin only where it found one. Free molecules and solids were relaxed in rev-vdW-DF2 too, in cells and meshes of their own, and each method has one cutoff for them and the slab. Atoms count as bonded within 1.22 times the sum of their covalent radii plus 0.1 Å, and hollows of different stacking aren't told apart. Wavenumbers are with the slab held still, so by the reduced mass the stretch of a bond to one of its atoms is too low, by up to about half where that atom is much the lighter.", "search": "The learned potential PET-MAD relaxed 112 starts, which were made by docking it at random sites. It then tried 96 changes to the lowest. Another learned potential relaxed 144 more starts. DFT relaxed 2 of the proposed structures.", "known_errors": ["Against 9 binding energies of H, O and small molecules on Ru, Rh and Ir, derived from measurements, the mean absolute error was 0.33 eV (29% of the mean size) in rev-vdW-DF2, 0.49 (43%) in r²SCAN+rVV10, 0.33 (29%) in optB88-vdW and 0.29 (25%) in RPBE. In rev-vdW-DF2, all of them were too strong. RPBE's error is mostly that of NH₃ and two alkanes, which it binds too weakly or not at all. In rev-vdW-DF2, 7 differences between them of over 0.2 eV (0.61 on average) were 25% off, and 100% had the right sign. So rev-vdW-DF2 missed our pass mark (0.2 eV and 25%, with differences under 50% off and 85% right in sign). Trends between faces are barely tested. No measured case had a halogen, a precursor or a large ligand, or was on Mo or a compound.", "In all 26 whole reactions that were checked against tabulated enthalpies (of metal halides, carbonyls and RuO₄), all four methods put the way from the gaseous precursor to the film too far uphill, by a mean 1.6 to 1.9 eV a molecule (47% to 57% of the mean size). Their spread doesn't show this error, and how it's shared among the steps is unknown.", "A random 75 early fragments were searched again, about three times as hard and from another seed. In rev-vdW-DF2 that found a state over 0.1 eV lower (3% of a mean formation energy) in 6 of them, by at most 0.8 eV. The larger ones among them had had about 50 to 65 starts on PET-MAD, where later ones have 112."], "formation_energy_eV": {"reaction": "Hf(solid) + 3 HF(g) + NH3(g) → HfNF3* + 3 H2(g)", "rev-vdW-DF2": -8.26, "r²SCAN+rVV10": -9.25, "optB88-vdW": -8.89, "RPBE": -7.02, "range": "2.23 eV, 27% of their mean size (0.99 eV without RPBE)", "signs": "agree"}, "in_rev-vdW-DF2": {"bonded": "Hf to 4 Hf and 1 N; F to 1 Hf (×3); N to 1 Hf", "bonds_to_the_slab_Å": {"Hf1–N(s)": [2.1], "Hf1–Hf(s)": [3.0, 3.24, 3.24, 3.32], "F2–Hf(s)": [2.12], "F3–Hf(s)": [2.2], "F4–Hf(s)": [2.2], "N5–Hf(s)": [1.97]}, "own_bonds_Å": {"Hf1–F2": 2.26, "Hf1–F3": 2.1, "Hf1–F4": 2.1, "Hf1–N5": 1.9}, "bader_charge_e": -1.49, "bader_charges_e": {"Hf1": 2.3, "F2": -0.79, "F3": -0.77, "F4": -0.77, "N5": -1.45}, "work_function_eV": {"clean": 2.87, "with_it": 3.36}, "d_band_centre_of_the_bonded_atoms_when_clean_eV": 1.44, "largest_move_of_a_slab_atom_Å": 0.37, "wavenumbers_cm-1": "93 108 135 158 179 195 263 287 291 306 362 408 412 634 768", "poses_and_their_eV_above_it_on_the_structures_mesh": [["Hf to 4 Hf and 1 N; F to 1 Hf (×3); N to 1 Hf", 0.0], ["Hf to 4 Hf and 1 N; F to 1 Hf (×2); N to 1 Hf", 0.35]], "structure_Å": "Hf1 0.00 0.00 2.17; F2 2.02 -1.01 2.08; F3 1.16 1.74 2.13; F4 -0.70 -1.98 2.13; N5 -1.70 0.85 2.14; Hf(s) 1.17 2.05 -0.05; Hf(s) 2.22 -1.12 -0.03; Hf(s) -2.02 1.02 0.21; Hf(s) -0.94 -2.17 -0.05; N(s) 0.12 -0.06 0.07"}, "run_times": ["a search for a fragment's poses with the learned potential PET-MAD (85 atoms): 368 s on 16 vCPUs (Intel Xeon).", "relaxations with a learned potential, and not DFT (85 atoms): 31 s on one shared H100.", "rev-vdW-DF2 relaxation of a slab, 3 runs (80 to 85 atoms): 41 to 255 s each on 16 vCPUs (AMD EPYC).", "rev-vdW-DF2 single point on a slab, with a search for lower electronic states, 3 runs (80 to 85 atoms): 50 to 641 s each on 16 vCPUs (AMD EPYC, Intel Xeon).", "r²SCAN+rVV10 single point on a slab, with a search for lower electronic states, 2 runs (80 to 85 atoms): 185 to 322 s each on 16 vCPUs (AMD EPYC).", "optB88-vdW single point on a slab, with a search for lower electronic states, 2 runs (80 to 85 atoms): 68 to 83 s each on 16 vCPUs (AMD EPYC, Intel Xeon).", "RPBE single point on a slab, with a search for lower electronic states, 2 runs (80 to 85 atoms): 60 to 72 s each on 16 vCPUs (AMD EPYC, Intel Xeon).", "rev-vdW-DF2 force constants of an adsorbate by finite differences in the DFT code (85 atoms): 1,323 s on 16 vCPUs (Intel Xeon)."]}